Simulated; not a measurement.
{"material": "amorphous Zn₅₀Si₃₀W₂₀ oxide", "nominal_atomic_percent": {"O": 62.96, "Si": 11.11, "W": 7.41, "Zn": 18.52}, "how_its_cells_were_made": "The learned potential PET-MAD-S 1.6 cooled 6 melts of about 99 atoms (starting temperature 3500 to 3900 K) at 76 to 85 K/ps, with its pressure corrected to DFT's, to 45% of their starting temperature, and then to 300 K in a few ps. VASP, in r²SCAN+rVV10 without spin, then relaxed each glass's atoms and volume at 0 K. Springs kept the hot anions from pairing. So fast a quench leaves more disorder than a real glass has, and the composition may really crystallise or unmix.", "cell": "Number 2 of 6. One cell's values scatter about the glass's.", "atoms_in_the_cell": {"O": 65, "Si": 11, "W": 8, "Zn": 19}, "structure": {"method": "A learned potential's quench, last relaxed in r²SCAN+rVV10 by our DFT code.", "cubic_cell_side_angstrom": 11.521, "positions_angstrom": {"O": [[9.4, 6.53, 1.83], [8.03, 4.21, 8.91], [2.5, 6.63, 5.4], [10.65, 1.19, 10.72], [9.16, 0.11, 1.49], [4.54, 9.84, 10.74], [6.41, 10.85, 1.09], [0.48, 7.43, 1.18], [3.62, 2.3, 0.2], [3.57, 4.41, 10.1], [10.9, 8.38, 9.9], [7.29, 4.82, 6.14], [2.76, 3.28, 3.2], [7.38, 11.38, 3.72], [1.67, 4.51, 6.84], [2.42, 8.37, 11.33], [5.69, 2.81, 7.83], [10.66, 6.4, 4.47], [5.9, 3.48, 3.92], [1.28, 2.02, 1.39], [11.19, 3.5, 8.77], [8.61, 3.7, 3.86], [10.19, 8.79, 5.41], [1.95, 8.1, 3.17], [1.46, 5.55, 3.2], [9.31, 10.41, 10.35], [7.22, 1.76, 9.19], [3.17, 9.95, 1.79], [1.42, 2.6, 10.37], [8.52, 3.83, 1.1], [11.26, 1.68, 5.8], [4.84, 8.86, 8.32], [9.99, 5.54, 10.86], [11.48, 7.12, 7.0], [6.79, 7.11, 4.81], [11.27, 3.58, 3.19], [5.64, 7.92, 1.58], [5.87, 3.18, 10.62], [10.42, 4.34, 6.45], [7.74, 9.72, 6.34], [4.03, 4.5, 5.62], [4.33, 6.88, 10.14], [8.47, 1.93, 6.25], [3.51, 5.99, 7.82], [8.21, 8.17, 9.29], [9.91, 9.65, 7.9], [2.05, 0.17, 11.06], [6.96, 5.46, 2.31], [4.7, 4.6, 1.01], [7.25, 6.16, 11.17], [6.84, 10.93, 8.61], [6.93, 2.05, 1.9], [2.23, 9.3, 8.87], [4.01, 6.31, 3.28], [8.94, 6.76, 6.44], [0.43, 10.13, 1.22], [0.96, 6.12, 9.44], [9.65, 11.25, 5.81], [1.26, 4.63, 0.77], [6.63, 7.01, 7.48], [5.75, 0.57, 6.35], [10.01, 1.08, 8.14], [5.76, 5.01, 8.95], [4.19, 0.49, 8.74], [1.16, 0.89, 8.33]], "Si": [[9.91, 1.2, 6.47], [4.29, 5.56, 9.15], [9.53, 9.08, 9.41], [7.34, 6.46, 6.14], [4.47, 3.6, 11.31], [2.5, 6.68, 3.75], [2.94, 5.4, 6.38], [2.12, 1.67, 0.04], [6.59, 3.44, 9.16], [9.35, 9.77, 6.38], [10.36, 7.23, 5.83]], "W": [[7.51, 0.32, 2.03], [1.74, 8.94, 1.4], [8.71, 5.54, 0.54], [7.27, 3.76, 2.77], [5.8, 0.82, 8.1], [1.28, 3.7, 2.3], [11.47, 1.82, 9.26], [3.77, 8.67, 9.7]], "Zn": [[10.24, 4.5, 4.57], [5.85, 7.23, 3.29], [10.58, 11.02, 0.24], [5.47, 6.32, 0.66], [0.73, 8.02, 8.52], [7.53, 6.26, 9.09], [11.5, 6.85, 10.98], [2.45, 11.3, 9.24], [11.24, 6.73, 2.71], [8.54, 0.38, 9.44], [4.23, 4.42, 3.54], [8.69, 3.78, 7.09], [7.47, 0.08, 5.61], [5.71, 3.81, 6.1], [4.93, 9.6, 1.16], [0.03, 5.31, 7.84], [6.82, 8.92, 7.9], [0.59, 3.18, 6.23], [1.54, 4.57, 10.36]]}}, "density": {"method": "The volume that VASP's r²SCAN+rVV10 gave after the learned potential's quench.", "known_error": "It was 4% from the measured density (root mean square) in 45 oxide glasses and dense films.", "g_per_cm3": 4.41}, "thermal_conductivity": {"method": "Calculated by the harmonic theory of Allen and Feldman, in r²SCAN+rVV10 without spin, by our plane-wave PAW DFT code. That relaxed the cell's atoms again at its volume, to 0.003 eV/Å, and found its force constants by perturbation theory, at 500 eV and Γ. They were interpolated to 4×4×4 wavevectors, with the long-ranged forces of the Born charges. A mode's diffusivity sums its couplings to the others by the heat flux, and we gave that sum's delta function a Gaussian's standard deviation of 1.1 meV, which is four spacings of the lower half of the modes. The modes have Bose–Einstein statistics, and the structure is frozen at every temperature. Anharmonicity, the long free paths of sound waves, any electrons' heat and a film's interfaces are left out.", "known_error": "It usually reads low, and it failed its check on films. For about 55 bulk oxide glasses at room temperature, it gave a median 0.8 of the measured value, and 0.65 to 1.1 for eight in ten. About a quarter of those were measured as diffusivities, which we multiplied by our own heat capacities. For 19 oxide and nitride films the median was 0.8 too, but that range was 0.5 to 1.6, and it predicted the changes between one laboratory's films no better than assuming none. In–Zn and In–Ga–Zn oxides read 0.45 to 0.75, and no oxide of Hf or Zr could be checked. Other temperatures are nearly unchecked, and the cold values can be much lower still, as Si₃N₄'s was at 100 K.", "at_300_k_w_per_m_k": 0.494, "along_x_y_and_z_at_300_k_w_per_m_k": [0.513, 0.472, 0.497], "by_temperature_w_per_m_k": {"100 K": 0.307, "150 K": 0.386, "200 K": 0.435, "250 K": 0.469, "300 K": 0.494, "400 K": 0.528, "500 K": 0.549, "600 K": 0.563}}, "dielectric_response": {"method": "Perturbation theory in r²SCAN+rVV10 by our DFT code, on a shifted 2×2×2 mesh, with the ions' part from the harmonic modes at Γ. One soft mode can dominate that part in a cell.", "known_error": "These weren't themselves checked against measurements. In 356 oxide cells both constants were a median 2% above those of a method in VASP, whose static constant erred by about 25% against measured oxides. That one was 1.6 to 1.8 times too high for five of nine films with much La or Zr, and only 0.4 to 0.6 of the four highest measured constants, those of Nb₂O₅, SrTa₂O₆, LaLuO₃ and a bismuth borate.", "electronic_dielectric_constant": 2.95, "static_dielectric_constant": 7.66, "mean_born_charges_e": {"O": -1.74, "Si": 3.25, "W": 4.58, "Zn": 2.15}}, "run_times": ["r²SCAN+rVV10 relaxation, perturbation theory with a field and Allen–Feldman sums in our DFT code (103 atoms): 709 s on 16 vCPUs (AMD EPYC)."]}